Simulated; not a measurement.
{"subject": "A step of wet etching: the Si–N bond of Si(OH)₃–NHSiF₃, attacked in water by F⁻, with 3 further water molecules", "context": "The cluster is a free molecule that stands for one site of silicon nitride, with no lattice to hold it. The etchant is met in ammonium fluoride and buffered HF. Clusters and etchants are crossed systematically, so this needn't be a workable etch, and one step's rate isn't a film's etch rate.", "cluster_smiles": "O[Si:1](O)(O)[NH:2][Si](F)(F)F", "etchant_smiles": "[F-:3]", "numbered_atoms": "1 is the centre, 2 leaves it, and 3 or an atom like it attacks. Protons on N, O, S and halogens are free to move, so the names are of the starting forms.", "total_charge": -1, "method": {"search": "A learned potential (OrbMol-v2), with a correction for the solvent that we fitted to DFT, searched at random for the complexes, intermediates and saddles, with protons passing directly or by way of the other molecules. It kept only paths on which the named etchant breaks the named bond, though a water may bind the centre too, and which leave the cluster's other bonds whole. So an attack by another of the molecules, on another bond or on a capping group may be faster. Most of that search ran on a quicker network that we taught to copy the potential, which then refined the lowest. All structures are closed shells, so no path by way of radicals, or of the solid's own electrons and holes, was searched.", "structures_and_vibrations": "B3LYP-D4 in PySCF, in a C-PCM continuum of water with SMD's radii (but at least 2 Å for metals), then converged the lowest candidates, followed each saddle downhill to both its ends by relaxations in short steps, and gave the vibrations, by differences of its forces. Its basis is def2-SVP on H to F, and def2-TZVP on heavier atoms without the main groups' f functions, with diffuse functions on N, chalcogens and halogens. Every structure, vibration and energy here is from DFT or beyond. ", "energies": "Final energies are single points by PySCF, in the def2-TZVPD basis with density fitting, in SMD's continuum of water at 25 °C, with SMD18's radii for Br and I and at least 2 Å for each metal. Elements past Kr have def2's scalar-relativistic core potentials, and there is no other relativity, no spin–orbit coupling and no counterpoise correction. The second continuum is C-PCM, with 1.2 times the van der Waals radii (1.32 Å for H, and at least 2.4 Å for metals) and no surface tensions. The values in a vacuum are on the same structures. There most ions with two or more negative charges don't bind their last electrons, which only the basis holds in. CCSD(T) is a composite estimate of its basis limit in a vacuum, with ωB97M-V's solvation energy added: Hartree–Fock in quadruple zeta, MP2's correlation extrapolated from triple and quadruple zeta (both by PySCF), and Psi4's DLPNO-CCSD(T) less its local MP2 in triple zeta, with its normal cut-offs, but for a tight one on pairs and looser ones on triples. The bases are jun-cc-pV(n+d)Z for H, B to F and Al to Cl, cc-pwCVnZ for the d block, and aug-cc-pwCVnZ less its highest diffuse shell for the heavier p block, with core potentials from Cu on. The d block's outer cores and the heavier p block's d shells are correlated, and other cores are frozen. On 14 small reactions of ours, the local approximation was 0.014 eV (0.6% of their mean size) from canonical CCSD(T) on average, and at most 0.04 eV (3%), and bound every complex a little too weakly.", "charges_and_bond_orders": "Charges, Wiberg's bond orders (both in intrinsic atomic orbitals) and frontier levels are ωB97M-V's in SMD. Atoms are numbered by their lines in that point's own structure, and angles are in degrees.", "free_energies": "A free energy adds to each method's energy the zero-point and thermal terms of a rigid rotor and harmonic oscillator, with Grimme's free-rotor entropy for soft modes, at 1 mol/L. Each state is the lowest arrangement that was found for it, with no symmetry number or entropy of conformers, so values are for one bond. Changes of conformer and of hydrogen bonds, the moves of protons away from an intermediate's centre or within the reactants' and products' complexes, and a metal's uptake of water are all taken to be fast.", "barriers_and_rates": "The barrier is the largest rise in free energy along the path, from the separate reactants, their complex, or any intermediate that is reached before that rise's top. B3LYP-D4, with estimated thermal terms, judges which minima off the path are so reached. But where such a minimum seemed deep enough to raise the barrier, and its way in lay within about 30 kJ/mol of that top, ωB97M-V at 25 °C settles it for all methods. Every method's barrier is along the path that is lowest by ωB97M-V, which needn't be its own lowest. Rates are Eyring's, with no tunnelling or recrossing. The continuum is that of pure water at 25 °C at every temperature, which is a rough stand-in for a hot or concentrated bath, and its own entropy is counted in the energy. Bringing molecules together costs a gas's entropy here, so a barrier from the separate reactants probably grows too fast with temperature, by roughly 15 kJ/mol in 100 K, and these rates give no reliable activation energy."}, "known_errors": "These calculations missed their check against measurements, in every method. On 31 measured rates of molecules in water, ωB97M-V's barriers are 13 kJ/mol (17%) off on average, which is over a hundredfold in rate. It orders 49 of 53 clearly different pairs of molecules' rates rightly, but its differences are about as far off as the measured ones are large. Against 19 etch rates of Si, Ge and their compounds, each taken as one site's barrier, it's 27 kJ/mol (30%) off, and orders only 16 of 21 clear pairs rightly, so it doesn't predict selectivities. Its 22 activation energies are 30 kJ/mol (51%) too low on average. No molecule tested an oxidation, fluoride's attack on Si, or any bond of Si or Ge but Si–O, and nothing tested HfO₂, ZrO₂, a low-k film or any III–V compound but AlN. For Si–N bonds, ωB97M-V's barriers are 38 kJ/mol (40%) too low on average against six etch rates of silicon nitride, and they wrongly make it faster than silica in dilute HF. In our own tests, three new searches in place of the one, with an earlier and less thorough way of following them up, moved 102 barriers by 4 kJ/mol (6%) on average, 13 of them by over 10, and by at most 26. Converging and vibrating the structures again in a triple-zeta basis on every atom moved 21 smaller cases' barriers by 1.2 kJ/mol (1.4%) on average, and by at most 4. The forces leave out the grid's response. Adding it, on a finer grid, moved 34 structures' free energies by 0.3 kJ/mol on average (0.4% of a typical barrier), and by at most 3.", "separate_reactants": {"about": "The zero of every level is the cluster alone at 1 mol/L, and the etchant together with its waters at 1 mol/L, each in the continuum.", "cluster": {"centre": "Si2", "centre's_charge": 1.94, "centre's_neighbours": [{"atoms": "Si2–N5", "group": "NH(Si), which leaves", "length_ang": 1.722, "bond_order": 0.71, "charge": -1.24, "hydrogen_bonds_accepted": 0}, {"atoms": "Si2–O1", "group": "OH", "length_ang": 1.631, "bond_order": 0.76, "charge": -0.91, "hydrogen_bonds_accepted": 0, "angle_from_the_leaving_atom": 108}, {"atoms": "Si2–O3", "group": "OH", "length_ang": 1.636, "bond_order": 0.76, "charge": -0.91, "hydrogen_bonds_accepted": 0, "angle_from_the_leaving_atom": 115}, {"atoms": "Si2–O4", "group": "OH", "length_ang": 1.636, "bond_order": 0.74, "charge": -0.91, "hydrogen_bonds_accepted": 0, "angle_from_the_leaving_atom": 101}], "highest_filled_eV": -10.99, "lowest_empty_eV": 0.519}, "etchant_with_its_waters": {"molecules": "F⁻ + 3 H₂O", "highest_filled_eV": -11.043, "imaginary_modes_counted_as_real_per_cm": ["44i"]}}, "mechanism": "associative: the centre takes a new group, and the bond breaks afterwards", "lowest_path_found": [{"point": "the reactants' complex", "molecules": "Si₂H₄NO₃F₃ + F⁻ + 3 H₂O", "free_energy_at_25_C_kJ_per_mol": {"ωB97M-V": 8.6, "PBE0-D3(BJ)": 2.0, "r²SCAN-D4": -1.9, "LC-ωPBE-D3(BJ)": 12.4, "ωB97M-V in C-PCM": -0.9}, "energy_without_thermal_terms_by_ωB97M-V_kJ_per_mol": -65.8, "centre": "Si2", "centre's_charge": 1.9, "centre's_neighbours": [{"atoms": "Si2–N5", "group": "NH(Si), which leaves", "length_ang": 1.734, "bond_order": 0.69, "charge": -1.23, "hydrogen_bonds_accepted": 0}, {"atoms": "Si2–O1", "group": "OH", "length_ang": 1.628, "bond_order": 0.79, "charge": -0.96, "hydrogen_bonds_accepted": 0, "angle_from_the_leaving_atom": 110}, {"atoms": "Si2–O3", "group": "OH", "length_ang": 1.634, "bond_order": 0.77, "charge": -0.94, "hydrogen_bonds_accepted": 0, "angle_from_the_leaving_atom": 107}, {"atoms": "Si2–O4", "group": "OH", "length_ang": 1.636, "bond_order": 0.75, "charge": -0.95, "hydrogen_bonds_accepted": 0, "angle_from_the_leaving_atom": 103}]}, {"point": "saddle 1", "what": "Between the two ends of its descents, Si2–F10 forms.", "unstable_mode_per_cm": "183i", "that_mode_mostly_changes": ["Si2–F10"], "free_energy_at_25_C_kJ_per_mol": {"ωB97M-V": 64.3, "PBE0-D3(BJ)": 70.0, "r²SCAN-D4": 65.9, "LC-ωPBE-D3(BJ)": 73.2, "ωB97M-V in C-PCM": 59.2}, "energy_without_thermal_terms_by_ωB97M-V_kJ_per_mol": -5.8, "centre": "Si2", "centre's_charge": 1.88, "centre's_neighbours": [{"atoms": "Si2–N5", "group": "NH(Si), which leaves", "length_ang": 1.753, "bond_order": 0.66, "charge": -1.24, "hydrogen_bonds_accepted": 0}, {"atoms": "Si2–O1", "group": "OH", "length_ang": 1.65, "bond_order": 0.73, "charge": -0.92, "hydrogen_bonds_accepted": 0, "angle_from_the_leaving_atom": 99}, {"atoms": "Si2–O3", "group": "OH", "length_ang": 1.644, "bond_order": 0.75, "charge": -0.93, "hydrogen_bonds_accepted": 0, "angle_from_the_leaving_atom": 106}, {"atoms": "Si2–O4", "group": "OH", "length_ang": 1.659, "bond_order": 0.71, "charge": -0.9, "hydrogen_bonds_accepted": 1, "angle_from_the_leaving_atom": 102}, {"atoms": "Si2–F10", "group": "F", "length_ang": 2.373, "bond_order": 0.17, "charge": -0.81, "hydrogen_bonds_accepted": 0, "angle_from_the_leaving_atom": 171}], "other_imaginary_modes_counted_as_real_per_cm": ["12i", "2i"]}, {"point": "intermediate 1", "what": "an adduct", "molecules": "Si₂H₄NO₃F₄⁻ + 3 H₂O", "free_energy_at_25_C_kJ_per_mol": {"ωB97M-V": 8.6, "PBE0-D3(BJ)": 15.5, "r²SCAN-D4": 7.6, "LC-ωPBE-D3(BJ)": 17.8, "ωB97M-V in C-PCM": 5.1}, "energy_without_thermal_terms_by_ωB97M-V_kJ_per_mol": -73.5, "centre": "Si2", "centre's_charge": 1.88, "centre's_neighbours": [{"atoms": "Si2–N5", "group": "NH(Si), which leaves", "length_ang": 1.755, "bond_order": 0.67, "charge": -1.21, "hydrogen_bonds_accepted": 0}, {"atoms": "Si2–O1", "group": "OH", "length_ang": 1.678, "bond_order": 0.71, "charge": -0.92, "hydrogen_bonds_accepted": 0, "angle_from_the_leaving_atom": 123}, {"atoms": "Si2–O3", "group": "OH", "length_ang": 1.695, "bond_order": 0.66, "charge": -0.89, "hydrogen_bonds_accepted": 1, "angle_from_the_leaving_atom": 119}, {"atoms": "Si2–O4", "group": "OH", "length_ang": 1.731, "bond_order": 0.58, "charge": -0.91, "hydrogen_bonds_accepted": 1, "angle_from_the_leaving_atom": 91}, {"atoms": "Si2–F10", "group": "F", "length_ang": 1.798, "bond_order": 0.41, "charge": -0.65, "hydrogen_bonds_accepted": 0, "angle_from_the_leaving_atom": 85}]}, {"point": "saddle 2", "what": "Between the two ends of its descents, Si2–N5 breaks.", "unstable_mode_per_cm": "119i", "that_mode_mostly_changes": ["Si2–N5"], "free_energy_at_25_C_kJ_per_mol": {"ωB97M-V": 67.9, "PBE0-D3(BJ)": 69.7, "r²SCAN-D4": 60.3, "LC-ωPBE-D3(BJ)": 81.0, "ωB97M-V in C-PCM": 63.3}, "energy_without_thermal_terms_by_ωB97M-V_kJ_per_mol": -9.0, "centre": "Si2", "centre's_charge": 1.94, "centre's_neighbours": [{"atoms": "Si2–N5", "group": "NH(Si), which leaves", "length_ang": 2.479, "bond_order": 0.21, "charge": -1.24, "hydrogen_bonds_accepted": 1}, {"atoms": "Si2–O1", "group": "OH", "length_ang": 1.646, "bond_order": 0.75, "charge": -0.91, "hydrogen_bonds_accepted": 0, "angle_from_the_leaving_atom": 82}, {"atoms": "Si2–O3", "group": "OH", "length_ang": 1.638, "bond_order": 0.73, "charge": -0.91, "hydrogen_bonds_accepted": 1, "angle_from_the_leaving_atom": 85}, {"atoms": "Si2–O4", "group": "OH", "length_ang": 1.646, "bond_order": 0.75, "charge": -0.91, "hydrogen_bonds_accepted": 0, "angle_from_the_leaving_atom": 83}, {"atoms": "Si2–F10", "group": "F", "length_ang": 1.65, "bond_order": 0.55, "charge": -0.63, "hydrogen_bonds_accepted": 0, "angle_from_the_leaving_atom": 175}]}, {"point": "the products' complex", "molecules": "SiH₂O₃F⁻ + SiH₂NF₃ + 3 H₂O", "free_energy_at_25_C_kJ_per_mol": {"ωB97M-V": 4.8, "PBE0-D3(BJ)": 0.3, "r²SCAN-D4": -8.0, "LC-ωPBE-D3(BJ)": 13.9, "ωB97M-V in C-PCM": 2.5}, "energy_without_thermal_terms_by_ωB97M-V_kJ_per_mol": -71.7, "centre": "Si2", "centre's_charge": 1.92, "centre's_neighbours": [{"atoms": "Si2–N5", "group": "NH₂(Si), which leaves", "length_ang": 3.7, "bond_order": 0, "charge": -1.07, "hydrogen_bonds_accepted": 1}, {"atoms": "Si2–O1", "group": "OH", "length_ang": 1.646, "bond_order": 0.73, "charge": -0.96, "hydrogen_bonds_accepted": 0}, {"atoms": "Si2–O3", "group": "OH", "length_ang": 1.645, "bond_order": 0.73, "charge": -0.96, "hydrogen_bonds_accepted": 0}, {"atoms": "Si2–O4", "group": "O", "length_ang": 1.579, "bond_order": 0.99, "charge": -1.11, "hydrogen_bonds_accepted": 2}, {"atoms": "Si2–F10", "group": "F", "length_ang": 1.637, "bond_order": 0.57, "charge": -0.61, "hydrogen_bonds_accepted": 0}]}], "barrier": {"at_25_C_kJ_per_mol": {"ωB97M-V": 67.9, "PBE0-D3(BJ)": 70.0, "r²SCAN-D4": 67.8, "LC-ωPBE-D3(BJ)": 81.0, "ωB97M-V in C-PCM": 64.2}, "range_over_the_methods_kJ_per_mol": 16.8, "that_range_as_percent_of_ωB97M-V's_barrier": 25, "by_ωB97M-V_it_runs": "from the separate reactants to saddle 2", "its_parts_by_ωB97M-V_kJ_per_mol": {"energy_in_a_vacuum": -95.5, "the_continuum": 86.5, "zero_point_energy": 13.2, "thermal_enthalpy": -5.1, "minus_T_times_entropy": 68.9}, "the_same_rise_by_the_structures'_B3LYP-D4_kJ_per_mol": 74.7}, "rates": [{"celsius": 25, "barrier_by_ωB97M-V_kJ_per_mol": 67.9, "log10_of_the_rate_per_second_with_1_mol_per_L_of_etchant": {"ωB97M-V": 0.9, "PBE0-D3(BJ)": 0.5, "r²SCAN-D4": 0.9, "LC-ωPBE-D3(BJ)": -1.4, "ωB97M-V in C-PCM": 1.5}, "log10_of_the_dilute_rate_constant_from_the_separate_reactants_by_ωB97M-V_L_per_mol_s": 0.9}, {"celsius": 80, "barrier_by_ωB97M-V_kJ_per_mol": 80.3, "log10_of_the_rate_per_second_with_1_mol_per_L_of_etchant": {"ωB97M-V": 1.0, "PBE0-D3(BJ)": 0.7, "r²SCAN-D4": 1.5, "LC-ωPBE-D3(BJ)": -0.9, "ωB97M-V in C-PCM": 1.7}}], "net_reaction": {"about": "That bond's reaction with the neutral reagent, between separate molecules in the continuum with no explicit water, each at 1 mol/L but for water, which is pure. Against eight measured equilibria, ωB97M-V's net reactions are 28 kJ/mol (109%) too favourable for the four in which HF replaces a borate's OH, and 6 (47%) off on average for the rest. Against the NBS tables (Wagman et al., J. Phys. Chem. Ref. Data 11, Suppl. 2, 1982), ωB97M-V in SMD hydrates a lone HF 14 kJ/mol (43%) too weakly, and a water 4 kJ/mol (16%) too strongly, which by itself makes the side with HF too high.", "smiles": "F + O[Si](O)(O)N[Si](F)(F)F >> N[Si](F)(F)F + O[Si](O)(O)F", "free_energy_at_25_C_kJ_per_mol": {"ωB97M-V": -78.7, "PBE0-D3(BJ)": -75.7, "r²SCAN-D4": -83.1, "LC-ωPBE-D3(BJ)": -75.3, "CCSD(T)": -79.1, "ωB97M-V in C-PCM": -79.3}, "energy_without_thermal_terms_by_ωB97M-V_kJ_per_mol": -66.1}, "other_saddles_or_held_points": {"about": "These are the structures' own B3LYP-D4 energies, with no thermal terms, above the reactants' complex. None is on the paths above.", "list": [{"between": ["the reactants' complex", "a side reaction's product"], "is_a_saddle": true, "energy_kJ_per_mol": 40.9, "changing_bonds_ang": ["O–Si 2.98", "Si–F 2.35"]}, {"between": ["the reactants' complex", "an adduct"], "is_a_saddle": true, "energy_kJ_per_mol": 53.1, "changing_bonds_ang": ["Si–O 2.27"]}, {"between": ["intermediate 1", "an adduct"], "is_a_saddle": true, "energy_kJ_per_mol": 82.3, "changing_bonds_ang": ["N–H 1.14", "O–H 1.43"]}, {"between": ["the reactants' complex", "the products' complex"], "is_a_saddle": true, "energy_kJ_per_mol": 133.3, "changing_bonds_ang": ["Si–N 1.95", "Si–F 2.45"]}]}, "starts_in_the_search": 8677, "series": ["Si(OH)₃ bound to N, in which what changes is the group that leaves", "Si(OH)₃–NHSiF₃ with each etchant"], "structures_ang": {"the separate cluster": ["O -2.214 -0.856 0.028", "Si -0.691 -0.526 0.511", "O -0.773 -0.375 2.138", "O 0.440 -1.610 0.039", "N -0.177 0.887 -0.328", "Si 1.222 1.124 -1.213", "F 1.352 0.213 -2.513", "F 2.561 0.841 -0.400", "F 1.304 2.630 -1.719", "H -2.801 -1.369 0.605", "H 0.039 -0.198 2.639", "H 0.555 -2.449 0.509", "H -0.816 1.686 -0.296"], "the reactants' complex": ["O 0.764 -1.069 -0.487", "Si 0.122 -0.572 0.924", "O 1.216 0.224 1.838", "O -1.251 0.292 0.707", "N -0.411 -1.941 1.846", "Si -1.983 -2.372 2.195", "F -2.020 -3.763 2.970", "F -2.919 -2.548 0.916", "F -2.784 -1.346 3.118", "F 2.218 0.583 -1.749", "O -1.942 1.040 -1.756", "O 2.953 1.735 0.441", "O 0.360 2.080 -2.731", "H 1.352 -0.436 -1.009", "H 1.866 0.823 1.376", "H -1.520 0.548 -0.220", "H 0.314 -2.549 2.234", "H -1.113 1.403 -2.170", "H -2.184 0.276 -2.300", "H 2.691 2.667 0.405", "H 2.724 1.359 -0.458", "H 0.438 2.064 -3.696", "H 1.107 1.504 -2.393"], "saddle 1": ["O 2.788 -0.329 0.205", "Si 1.365 0.504 0.265", "O 0.604 0.546 1.723", "O 1.273 1.946 -0.548", "N 0.394 -0.550 -0.745", "Si 0.796 -2.011 -1.408", "F -0.442 -2.637 -2.202", "F 2.001 -1.985 -2.457", "F 1.239 -3.144 -0.369", "F 2.922 1.920 1.360", "O -2.495 0.191 -0.524", "O -1.740 -0.934 1.894", "O -1.408 2.752 -0.988", "H 3.451 0.212 0.676", "H -0.204 -0.011 1.798", "H 1.849 2.565 -0.056", "H -0.592 -0.280 -0.860", "H -3.227 -0.266 -0.964", "H -2.393 -0.239 0.355", "H -1.604 -1.894 1.840", "H -2.265 -0.798 2.699", "H -1.855 1.894 -0.836", "H -0.458 2.547 -0.858"], "intermediate 1": ["O -1.225 -0.724 2.807", "Si -0.550 -0.034 1.434", "O -0.917 1.592 1.130", "O -1.814 -0.612 0.403", "N 0.669 -0.837 0.458", "Si 2.309 -0.650 0.667", "F 2.907 0.829 0.556", "F 3.066 -1.442 -0.507", "F 2.963 -1.258 1.993", "F 0.846 0.515 2.427", "O -1.654 -1.485 -2.134", "O 0.125 2.344 -1.335", "O 0.557 0.070 -2.925", "H -0.716 -0.554 3.612", "H -0.399 2.200 1.678", "H -2.707 -0.353 0.669", "H 0.365 -1.356 -0.364", "H -0.188 -0.522 -2.679", "H -1.748 -1.187 -1.190", "H -0.502 2.944 -1.767", "H -0.308 2.093 -0.485", "H 0.419 0.866 -2.365", "H -1.498 -2.439 -2.083"], "saddle 2": ["O 0.636 1.298 -2.148", "Si -0.755 1.107 -1.291", "O -0.709 1.311 0.334", "O -1.996 0.194 -1.872", "N 0.253 -1.109 -0.822", "Si -0.310 -1.942 0.473", "F -1.912 -1.958 0.710", "F 0.046 -3.514 0.542", "F 0.224 -1.370 1.877", "F -1.421 2.550 -1.735", "O 1.671 1.473 1.519", "O 2.813 -0.324 -0.155", "O -2.862 0.681 1.950", "H 1.253 0.556 -2.072", "H 0.177 1.353 0.794", "H -1.856 -0.760 -1.780", "H 0.337 -1.655 -1.683", "H 2.205 0.846 0.963", "H 2.056 2.348 1.357", "H 1.905 -0.683 -0.408", "H 3.279 -1.069 0.252", "H -2.094 0.941 1.392", "H -2.940 -0.273 1.802"], "the products' complex": ["O -1.706 1.500 -0.682", "Si -2.133 0.156 0.167", "O -2.679 -0.958 -0.913", "O -1.050 -0.350 1.199", "N 1.185 -1.472 -0.010", "Si 2.183 -0.366 -0.753", "F 2.964 0.680 0.168", "F 1.356 0.540 -1.768", "F 3.329 -1.096 -1.585", "F -3.527 0.564 0.923", "O 0.304 3.017 0.380", "O 0.583 1.263 2.427", "O -0.685 -2.520 -1.969", "H -0.975 2.060 -0.317", "H -1.996 -1.543 -1.324", "H 0.350 -1.101 0.509", "H 1.611 -2.263 0.477", "H 1.108 2.997 -0.160", "H 0.503 2.446 1.168", "H -0.082 0.630 1.997", "H 0.158 1.571 3.241", "H 0.036 -2.287 -1.338", "H -0.836 -3.469 -1.837"]}, "run_times": ["search by a learned potential (OrbMol-v2) plus a model of solvation, 3 runs (10 to 23 atoms): 114 to 1,642 s each on 16 vCPUs (AMD EPYC, Intel Xeon).", "convergence of saddles, with the descents to their ends, by B3LYP-D4 in C-PCM water, in PySCF, 16 runs (23 atoms): 121 to 1,173 s each on 8 vCPUs (AMD EPYC, Intel Xeon).", "relaxation of the lowest candidates by B3LYP-D4 in C-PCM water, in PySCF, 3 runs (23 atoms): 401 to 616 s each on 8 vCPUs (AMD EPYC).", "vibrations by B3LYP-D4 in C-PCM water, in PySCF, 6 runs (13 to 23 atoms): 171 to 976 s each on 16 vCPUs (AMD EPYC, Intel Xeon).", "def2-TZVPD single points in PySCF, in four functionals in SMD water, and in ωB97M-V also in C-PCM and a vacuum, 14 runs (2 to 23 atoms): 11 to 1,019 s each on 4 vCPUs (AMD EPYC, Intel Xeon).", "relaxation of the lowest candidates by B3LYP-D4 in C-PCM water, in PySCF, 5 runs (2 to 13 atoms): 12 to 199 s each on 4 vCPUs (AMD EPYC, Intel Xeon).", "vibrations by B3LYP-D4 in C-PCM water, in PySCF, 4 runs (2 to 10 atoms): 7 to 75 s each on 4 vCPUs (AMD EPYC, Intel Xeon).", "search by a learned potential (OrbMol-v2) plus a model of solvation, 3 runs (2 to 8 atoms): 11 to 142 s each on 4 vCPUs (AMD EPYC)."]}